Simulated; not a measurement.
{"formula": "CuScOTe", "space_group": "P4/nmm", "property": "electronic permittivity and Born charges", "method": {"name": "HSE06 perturbation theory, with the ions held, on the structure from r²SCAN", "program": "dft", "known_error": "In our tests of HSE06 on 19 crystals without moments, the electronic permittivity was typically 2% from the measured one, and at worst 35% too low."}, "notes": ["The indices and the reflectance, at normal incidence, hold well below the gap and above the vibrations, and the polarisability is by Clausius and Mossotti's relation. A single permittivity is a mean over directions, and the single index and the reflectance follow from the mean electronic permittivity. The principal indices are listed lowest first, and the birefringence is their spread.", "Tensors have x along a and y in the plane of a and b, and a Born tensor is that of the atom at its site's listed position, with a row for each direction of the field.", "The structure's stability wasn't tested in HSE06.", "The values leave out spin–orbit coupling.", "The remaining notes are on the crystal's structure and ground state.", "r²SCAN puts Cu's and Ag's filled d levels too high, so such a compound's gap is typically 0.6 to 1.1 eV too narrow, and can close."], "caution": "Some of these results are doubtful; see the notes after them.", "structure": {"origin_choice": 2, "cell": {"a": 3.794, "c": 9.343}, "sites": [["Cu", "2a", 0.75, 0.25, 0], ["Sc", "2c", 0.25, 0.25, 0.3984], ["O", "2b", 0.75, 0.25, 0.5], ["Te", "2c", 0.25, 0.25, 0.802]], "relaxed_in": "r²SCAN", "starting_structure": "a calculated one from the Open Quantum Materials Database"}, "values": {"electronic_permittivity": 9.15, "refractive_index": 3.02, "principal_refractive_indices": [2.904, 3.083, 3.083], "birefringence": 0.179, "reflectance_below_the_gap": 0.253, "electronic_polarisability_Å3_per_formula_unit": 11.7, "electronic_permittivity_tensor": [[9.51, 0, 0], [0, 9.51, 0], [0, 0, 8.43]], "born_charges_e": [{"site": "Cu", "mean": 0.87, "tensor": [[0.85, 0, 0], [0, 0.85, 0], [0, 0, 0.91]]}, {"site": "Sc", "mean": 4.8, "tensor": [[4.73, 0, 0], [0, 4.73, 0], [0, 0, 4.94]]}, {"site": "O", "mean": -3.4, "tensor": [[-3.15, 0, 0], [0, -3.15, 0], [0, 0, -3.91]]}, {"site": "Te", "mean": -2.27, "tensor": [[-2.43, 0, 0], [0, -2.43, 0], [0, 0, -1.94]]}]}, "ground_state": {"method": "r²SCAN", "program": "dft", "energy_above_hull_meV_per_atom": 100, "magnetic_order": "none"}, "notes_on_the_results": {"notes": ["Those differ slightly, which adds to the error of any difference between the runs, and can by itself fail a check.", "The field's k-mesh was a little too coarse. So HSE06's response is corrected by two thirds of the change that r²SCAN shows from that mesh to a converged one, since HSE06's electronic permittivity changed by about that share in our tests. Uncorrected, the mean electronic permittivity is 8.86.", "Where the gap without exact exchange is narrow or closed, as it is here, HSE06's electronic permittivity can be far off."]}, "run_times": {"this_property": ["HSE06 single point (8 atoms, 64 k-points): 29 s on 16 vCPUs (Intel Xeon).", "HSE06 DFPT permittivity and Born charges with their ground state (8 atoms, 64 k-points): 5.8 min on 16 vCPUs (Intel Xeon).", "r²SCAN DFPT permittivity and Born charges with their ground state (8 atoms, 64 k-points): 2.5 min on 4 vCPUs (Intel Xeon).", "r²SCAN DFPT permittivity and Born charges with their ground state (8 atoms, 192 k-points, 720-point k-mesh for the density and further k-points of its own for the field's response): 23 s on 16 vCPUs (AMD EPYC).", "Together these used 1.9 vCPU-hours."]}}